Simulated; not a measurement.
{"formula": "AgCd2InS4", "space_group": "I-42m", "property": "Seebeck coefficient against doping and temperature", "of": {"carriers": "holes"}, "method": {"name": "Boltzmann equation at a constant relaxation time, on r²SCAN's bands with spin–orbit coupling and without rVV10", "program": "The DFT code and BoltzTraP2 26.3.1"}, "notes": ["BoltzTraP2 interpolated the bands from 118 k-points that symmetry leaves distinct, and misses further points near the edges by about 1 meV.", "Each mass is that of one parabolic band with as many holes and the same conductivity or Seebeck coefficient.", "The values without an axis are for grains of all orientations side by side.", "While one sign of carrier conducts, the coefficient depends on how the relaxation time changes with energy, and not on its length. The second set of values has scattering in proportion to the density of states, which in doped crystals missed measurements by more, nearly always falling short, and sometimes had the wrong sign.", "Doping only moves the Fermi level in the static crystal's bands, which is crude at 10²¹ per cm³. Phonon drag and polarons are left out, and whether the crystal can be so doped or so heated isn't calculated.", "The remaining notes are on the crystal's structure and ground state.", "r²SCAN+rVV10 puts Cu's and Ag's filled d levels too high, so such a compound's gap is typically 0.6 to 1.1 eV too narrow, and can close."], "caution": "Some of these results are doubtful; see the notes after them.", "values": {"net_doping_per_cm3": [1e+18, 1e+19, 1e+20, 1e+21], "seebeck_coefficient_microvolt_per_K": {"300 K": [527, 335, 180, 78], "600 K": [679, 481, 293, 136], "900 K": [729, 550, 355, 175]}, "seebeck_coefficient_with_scattering_by_density_of_states_microvolt_per_K": {"300 K": [404, 214, 77, 31], "600 K": [549, 353, 174, 60], "900 K": [144, 430, 247, 94]}, "seebeck_coefficient_by_axis_microvolt_per_K": {"a": {"300 K": [554, 360, 190, 78], "600 K": [686, 489, 298, 135], "900 K": [732, 553, 357, 175]}, "c": {"300 K": [491, 302, 162, 79], "600 K": [664, 468, 284, 138], "900 K": [724, 545, 351, 175]}}, "conductivity_over_relaxation_time_1e18_per_ohm_m_s": {"300 K": [0.03, 0.3, 2.6, 22], "600 K": [0.024, 0.24, 2.3, 20], "900 K": [0.02, 0.2, 2.0, 17]}, "conductivity_over_relaxation_time_by_axis_1e18_per_ohm_m_s": {"a": {"300 K": [0.026, 0.26, 2.5, 22], "600 K": [0.023, 0.23, 2.3, 20], "900 K": [0.02, 0.2, 1.9, 18]}, "c": {"300 K": [0.039, 0.37, 2.8, 21], "600 K": [0.025, 0.25, 2.4, 20], "900 K": [0.02, 0.2, 2.0, 17]}}, "undoped_seebeck_coefficient_microvolt_per_K": {"600 K": -712, "900 K": -477}, "undoped_seebeck_coefficient_with_scattering_by_density_of_states_microvolt_per_K": {"600 K": -939, "900 K": -613}, "undoped_seebeck_coefficient_by_axis_microvolt_per_K": {"a": {"600 K": -715, "900 K": -476}, "c": {"600 K": -706, "900 K": -480}}, "undoped_conductivity_over_relaxation_time_1e18_per_ohm_m_s": {"600 K": 8.1e-05, "900 K": 0.0065}, "undoped_conductivity_over_relaxation_time_by_axis_1e18_per_ohm_m_s": {"a": {"600 K": 8e-05, "900 K": 0.0064}, "c": {"600 K": 8.4e-05, "900 K": 0.0066}}, "undoped_carriers_of_each_sign_per_cm3": {"600 K": 440000000000000.0, "900 K": 3.9e+16}, "fermi_level_below_the_valence_band_top_eV": {"300 K": [-0.08, -0.02, 0.05, 0.18], "600 K": [-0.25, -0.13, -0.01, 0.16], "900 K": [-0.45, -0.27, -0.09, 0.12]}, "conductivity_mass_in_electron_masses": {"300 K": [0.93, 0.95, 1.1, 1.3], "600 K": [1.2, 1.2, 1.2, 1.4], "900 K": [1.4, 1.4, 1.4, 1.6]}, "seebeck_mass_in_electron_masses": {"300 K": [1.3, 1.4, 1.7, 2.7], "600 K": [2.1, 2.1, 2.2, 2.7], "900 K": [2.4, 2.4, 2.4, 2.6]}, "highest_power_factor_over_relaxation_time_1e10_W_per_m_K2_s": {"300 K": 14, "600 K": 37, "900 K": 53}, "doping_at_that_power_factor_per_cm3": {"300 K": 8e+20, "600 K": 1e+21, "900 K": 1e+21}, "seebeck_coefficient_at_that_power_factor_microvolt_per_K": {"300 K": 89, "600 K": 136, "900 K": 175}, "with_a_coefficient_of_at_least_100_microvolt_per_K": {"highest_power_factor_over_relaxation_time_1e10_W_per_m_K2_s": {"300 K": 14}, "doping_at_that_power_factor_per_cm3": {"300 K": 6e+20}, "seebeck_coefficient_at_that_power_factor_microvolt_per_K": {"300 K": 100}}, "gap_of_these_bands_eV": 1.13}, "structure": {"cell": {"a": 5.864, "c": 11.463}, "sites": [["Ag", "2a", 0, 0, 0], ["Cd", "4d", 0, 0.5, 0.25], ["In", "2b", 0, 0, 0.5], ["S", "8i", 0.2444, 0.2444, 0.377]], "relaxed_in": "r²SCAN+rVV10", "starting_structure": "a calculated one from the Alexandria database"}, "ground_state": {"method": "r²SCAN+rVV10", "program": "dft", "energy_above_hull_meV_per_atom": 5, "magnetic_order": "none"}, "notes_on_the_results": {"notes": ["The undoped crystal's own electrons and holes change the coefficient by 10 μV/K or more up to 10¹⁸ per cm³ at 900 K, and the second set's often at heavier doping and lower temperature too. Those values hang on the gap, and on giving electrons and holes the same relaxation time. r²SCAN usually makes a gap too narrow. HSE06 gives these bands a gap of 1.77 eV.", "The bands have a gap of 1.13 eV, against a gap of 1.13 eV without spin–orbit coupling.", "Within 0.3 eV of their top, the valence bands have maxima at Γ (one valley) and at Γ (one valley, shared by 2 bands, 0.12 eV lower).", "The undoped values hang on the gap, and the coefficient above all on the assumption that electrons and holes have the same relaxation time. At 600 and 900 K they hold only for a perfect crystal, since a real one's defects can outnumber so few carriers. At 600 K the coefficient can be tens of μV/K off, since the sums count no state over 18 kT from the Fermi level. At 300 K the gap is too wide for the sums to give them.", "The highest power factor is sought among the dopings of 10¹⁷ to 10²¹ per cm³ that give the coefficient the carriers' own sign, and leave the Fermi level within 0.5 eV of the gap. At 600 and 900 K it is still rising at one of those limits. At 300 K its coefficient is under 100 μV/K in size, so the carriers' own conduction of heat would leave a poor thermoelectric."], "on_the_method": {"known_error": "In our only tests with gaps over 1 eV in r²SCAN, on three oxides and TiCoSb, whose gaps reach 2.2 eV, it fell short of all 14 measured coefficients, typically by a third."}}, "run_times": {"this_property": ["r²SCAN single point, 2 runs (8 atoms): 9 s (75 k-points) and 10 s (200 k-points) on 4 vCPUs (AMD EPYC).", "r²SCAN single point with band energies, 2 runs (8 atoms, 75 k-points): 7 s (bands at 3 k-points) and 15 s (bands at 49 k-points) on 4 vCPUs (AMD EPYC).", "r²SCAN+SOC single point with band energies, 4 runs (8 atoms, 75 k-points): from 10 s (bands at 15 k-points) to 22 s (bands at 48 k-points) on 16 vCPUs (AMD EPYC), summing to 60 s.", "BoltzTraP2, band interpolation and Boltzmann transport (8 atoms, 10 bands, 118 irreducible k-points): 7 s on 4 vCPUs (AMD EPYC).", "BoltzTraP2, band interpolation and search for valleys (8 atoms, 10 bands, 118 irreducible k-points): 7 s on 4 vCPUs (AMD EPYC).", "Together these used 20 vCPU-minutes."]}}